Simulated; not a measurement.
{"formula": "Ca2EuCu2O4Cl2", "space_group": "I4/mmm", "property": "magnetic ground state among collinear orders", "method": {"name": "r²SCAN+U (U = 3 eV on Cu)", "program": "dft", "known_error": "It can choose the wrong order, or give one to a crystal that really has none, and on three antiferromagnets of divalent Cu in our tests, r²SCAN with a U made the strongest coupling 1.3 to 1.9 times the measured one. Its competing phases and elements may have used any of our builds. Put on one zero, their energies agreed within 0.13 meV per atom in nine of ten, but about one magnetic run in fifty ended in another state."}, "notes": ["The moments are spins alone, and a site's is that within a sphere whose radius is about 0.4 of its atom's shortest bond.", "r²SCAN puts Eu's filled 4f levels too high, which narrows the gap of a compound of divalent Eu or closes it, and its volume can be 5% too small. It also binds trivalent Eu too weakly, by about 0.6 eV for each Eu atom beyond its usual error, in our test against measurement."], "caution": "Some of these results are doubtful; see the notes after them.", "structure": {"cell": {"a": 3.92, "c": 21.22}, "sites": [["Ca", "4e", 0, 0, 0.1492], ["Eu", "2a", 0, 0, 0], ["Cu", "4e", 0, 0, 0.4258], ["O", "8g", 0, 0.5, 0.0756], ["Cl", "4e", 0, 0, 0.2969]], "relaxed_in": "r²SCAN+U (U = 3 eV on Cu)", "starting_structure": "a calculated one from the Open Quantum Materials Database"}, "values": {"magnetic_order": "antiferromagnetic", "kind_of_order_is_decided_in_this_method": true, "net_moment_μB_per_formula_unit": 0.0, "site_moments_μB": {"Eu": [6.34, -6.34], "Cu": [0.39, -0.39], "O": [0.09, -0.09, 0.02, -0.02]}, "list_of_orders": [{"order": "the ground state's order (spins opposed in all of the Cu–Cu pairs at 3.13 Å, half at 3.91 Å, half at 7.98 Å and half of the Cu–Eu pairs at 3.18 Å)", "energy_meV_per_magnetic_atom": -73}, {"order": "spins opposed in none of the Cu–Cu pairs at 3.13 Å, half at 3.91 Å, half at 7.98 Å and half of the Cu–Eu pairs at 3.18 Å", "energy_meV_per_magnetic_atom": -72}, {"order": "spins opposed in none of the Cu–Cu pairs at 3.13 Å, all at 3.91 Å, half at 7.98 Å and half of the Cu–Eu pairs at 3.18 Å", "energy_meV_per_magnetic_atom": -61}, {"order": "parallel spins (0.1 μB on Cu)", "energy_meV_per_magnetic_atom": 0}]}, "ground_state": {"method": "r²SCAN+U", "program": "dft", "energy_above_hull_meV_per_atom": 44}, "notes_on_the_results": {"notes": ["By their coarse meshes of k-points, the list's energies can be several meV off.", "Its Eu has a moment of about 6 μB, which marks it as trivalent, or nearly so. The real trivalent ion has no moment in its ground state, since its orbital moment, which is left out here, cancels its spin. r²SCAN+U also puts its one empty majority-spin 4f level at or just above the Fermi level, which closes any real gap or makes it far too narrow.", "Spins are opposed in half of the Eu–Eu pairs at 3.92 Å and in all at 5.54 Å. The spins form alternating (101) layers, 3.9 Å apart. The pairs of Cu spins that O bridges at over 140° are Cu–O–Cu at 3.92 Å (178°), half opposed.", "This is the lowest state found from 13 collinear starts. The list's distances and energies, per Eu, are from rougher runs with fewer k-points, on the structure relaxed from parallel spins. With the two compared states relaxed and with the full k-points, this state lies 72 meV per Eu below parallel spins. The list leaves out further states, from −61 up.", "The electrons with a U may settle in several states, and this is the lowest that a search found in this cell.", "The crystal comes out as a metal with its U, which suits insulators: a U favours moments, and an order of charges or orbitals that would open a gap can be missed."]}}